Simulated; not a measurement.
{"material": "amorphous SiO₂/largely crystalline HfO₂ with an oxide layer of 50% Gd and 50% Nb", "family": "dipole layers between amorphous silica and largely crystalline hafnia", "design": {"dopant": "Nb", "codopant": "Gd", "share": 50}, "added_cations_1e14_per_cm2": {"Gd": 3.63, "Nb": 3.63}, "method": "Learned potentials made this structure. NEP89 quenched the two films, and PET-MAD relaxed them, and then, with every mass set to 25 u, melted the middle of the stack at 5000 K, held it at 3200 K for 4.5 ps, cooled it to 1400 K in 9 ps and then to 100 K, and relaxed it. r²SCAN in VASP at 420 eV (PAW, Γ point, dipole correction) then relaxed it for up to 12 steps, towards 0.12 eV/Å. Atoms tagged 0 stayed where the potentials put them, and those tagged 2 moved as one body. A threshold shift is the vacuum step of a blank, which is the same stack with a layer of HfO₂, less this stack's. The learned potential is poor for open 4f shells, so it melted Y in place of Gd, and only the DFT relaxation tells the two apart. There Gd is trivalent, with its 4f electrons held in the core, so their levels are left out of the gap. Our DFT code has no PAW file of Eu, Gd or Yb with 4f in the core, so VASP calculated these cells. The undoped ones are our DFT code's.", "check_against_measurements": "This method missed its check: for six elements, differences between mean shifts were 0.32 V off, where 0.25 was allowed and predicting no change gives 0.44. That supports a large change's direction, and not its size. The other quantities are unchecked. Measured with Gd alone, in other stacks: about −0.35 V from a cap of unknown dose, though +0.11 V without the gate's silicon overlayer (Caraveo-Frescas et al., Applied Physics Letters, 2012). No measured shift was compared for Nb.", "limits": "There is no silicon channel, gate metal or fixed charge, and the layer was put at the interface by hand. The potentials have no explicit long-range electrostatics. PET-MAD's energies favour large dipoles more than r²SCAN's do, so it probably exaggerates differences between layers. The slab's free faces can set its gap. The melt's height is fixed by an assumed volume for each oxide, which the added thickness mostly repeats.", "note": "This is one small glass. Its step scatters from glass to glass by 0.6 to 1.2 V, depending on the layer, so only the mean of many is a prediction. A state's shares are of its weight inside VASP's PAW spheres, and another division would give other shares.", "zero_of_the_shifts": "The blank only adds HfO₂ to HfO₂, which should shift nothing, yet its vacuum step lies 0.26 ± 0.05 V from that of the stack with no layer, for an unknown cause. So the zero of these shifts is unsure by about that much, and those from the blank were mostly more negative than the measured ones. This layer's mean shift is negative from the blank and positive from the stack with no layer, so the calculation doesn't show which way it moves a threshold.", "threshold_shift_of_all_cells_V": {"mean": -0.213, "standard_error": 0.074, "cells": 127, "mean_from_the_stack_with_no_layer": 0.05}, "r2SCAN": {"vacuum_step_hafnia_less_silica_eV": -1.195, "slab_gap_eV": 3.337, "highest_filled_state_shares": {"Si": 0.0, "O": 0.95, "Hf": 0.05, "Gd": 0.0, "Nb": 0.0}, "lowest_empty_state_shares": {"Si": 0.0, "O": 0.15, "Hf": 0.03, "Gd": 0.03, "Nb": 0.8}, "threshold_shift_V": -0.333, "largest_force_left_eV_per_angstrom": 0.183, "dopants": {"Gd": {"effective_coordination_number": 5.2, "oxygen_bond_angstrom": 2.285, "share_of_its_oxygens_on_Si": 0.47, "share_of_its_oxygens_on_Hf": 0.42}, "Nb": {"effective_coordination_number": 4.86, "oxygen_bond_angstrom": 1.955, "share_of_its_oxygens_on_Si": 0.05, "share_of_its_oxygens_on_Hf": 0.7}}, "Si_O_Si_bridges": 41, "oxygens_on_one_Si": 13, "O_O_bonds": 0}, "structure_from_the_learned_potentials": {"cell_angstrom": [10.5, 10.5, 30.0], "elements": "Si O O O O O O O O O Si O Si O O Si Si Si O O O O Si O O O O O Si O O Si O O O Si Si O O O O O O O O Si O Si O O Si Si Si O Si Si Si Si O O Si O O Si O O O Si O O Si O O O Hf Hf Hf O O Hf Hf O O O O Hf O O O Hf O O Hf O O O Hf O O Hf Hf Hf O Hf O O O O Hf O Hf O O O Hf Hf O O O O Hf O Hf O Hf O O O O Hf O O O O O O O Hf O O O O Hf Hf Gd O O Nb Nb Gd O Gd O O Nb O O O O O O O Nb O Gd O O O", "tags": "101111111000101100001001001001001111110001001000101111111000110011000111211211111111222211121212121221211221222221112122212122121222112111211222111111111111111111111111", "positions_angstrom": [[4.875, 3.7, 13.942], [1.604, 3.578, 8.889], [8.789, 1.852, 9.728], [2.601, 9.698, 10.392], [5.204, 5.31, 14.051], [8.152, 9.796, 10.173], [9.21, 0.563, 12.266], [8.137, 3.578, 11.815], [6.904, 9.825, 12.591], [5.848, 6.997, 9.252], [1.526, 3.075, 7.356], [8.261, 9.441, 5.625], [9.047, 3.109, 10.645], [1.726, 1.472, 7.291], [9.885, 6.034, 12.077], [9.618, 7.252, 11.066], [8.939, 3.014, 6.271], [4.393, 4.19, 7.298], [9.164, 0.213, 7.748], [5.529, 4.785, 6.24], [9.068, 8.411, 12.086], [5.599, 0.946, 6.454], [9.341, 0.075, 6.13], [0.307, 0.1, 10.298], [7.541, 5.536, 7.809], [2.897, 3.779, 6.693], [9.4, 2.623, 14.44], [0.413, 10.182, 5.869], [8.28, 0.438, 9.069], [0.393, 7.956, 10.218], [4.138, 5.215, 8.531], [7.196, 8.347, 6.257], [1.886, 4.57, 11.203], [5.211, 7.925, 13.401], [0.17, 2.559, 11.222], [0.211, 0.897, 11.718], [3.22, 5.027, 12.009], [3.781, 3.005, 14.96], [1.435, 9.415, 8.109], [3.192, 10.084, 6.22], [8.231, 4.339, 5.568], [1.341, 0.793, 12.784], [5.116, 2.912, 7.994], [6.744, 0.899, 8.783], [8.448, 6.86, 9.97], [7.1, 5.345, 6.25], [7.702, 2.66, 7.295], [7.386, 6.855, 8.753], [5.05, 9.089, 10.948], [7.171, 6.848, 5.57], [0.865, 3.841, 10.265], [4.393, 6.414, 9.536], [1.16, 9.325, 9.731], [6.216, 2.84, 14.024], [3.991, 9.194, 9.734], [5.154, 6.858, 14.616], [8.293, 9.786, 11.801], [1.708, 10.411, 6.852], [7.702, 8.119, 7.787], [9.097, 1.572, 5.479], [0.04, 3.185, 15.457], [4.181, 5.88, 11.034], [4.488, 10.1, 8.449], [6.295, 1.896, 7.592], [3.999, 3.681, 12.52], [3.36, 10.463, 15.998], [5.653, 8.899, 6.275], [4.717, 10.113, 6.84], [10.487, 3.394, 6.782], [9.86, 4.31, 9.871], [5.337, 9.337, 12.554], [3.506, 7.714, 9.206], [4.819, 6.098, 24.52], [6.415, 6.197, 20.835], [2.455, 4.119, 20.388], [6.258, 9.601, 22.994], [1.92, 6.049, 14.999], [2.271, 1.25, 18.172], [4.908, 1.508, 18.076], [8.712, 1.018, 20.498], [1.893, 7.804, 20.133], [8.803, 0.756, 17.068], [1.442, 5.982, 20.828], [3.803, 7.259, 19.767], [2.378, 6.1, 24.469], [1.008, 2.6, 22.988], [10.07, 9.599, 24.52], [5.143, 0.85, 22.702], [10.466, 7.959, 19.318], [0.296, 1.087, 17.451], [3.645, 2.265, 20.431], [10.392, 7.85, 22.706], [5.292, 1.017, 20.176], [5.144, 7.848, 22.707], [1.167, 2.628, 20.987], [10.394, 4.35, 22.704], [3.685, 6.315, 17.784], [2.378, 2.6, 24.462], [2.473, 5.073, 16.616], [8.924, 4.348, 24.097], [6.261, 2.599, 22.999], [7.456, 4.421, 20.39], [10.07, 6.099, 24.52], [5.701, 7.878, 19.804], [1.364, 9.582, 20.93], [5.144, 4.348, 22.706], [2.419, 0.847, 22.507], [9.087, 5.687, 20.278], [1.009, 6.1, 22.994], [2.378, 9.603, 24.467], [3.672, 4.347, 24.095], [7.629, 2.602, 24.476], [7.672, 4.345, 22.513], [1.246, 3.891, 18.799], [9.882, 4.493, 18.647], [8.882, 7.798, 20.545], [7.671, 0.855, 22.513], [0.655, 9.741, 17.065], [7.67, 7.849, 22.512], [4.819, 9.598, 24.518], [3.672, 0.848, 24.092], [7.624, 4.625, 18.346], [6.258, 6.098, 22.996], [5.668, 6.632, 18.083], [3.673, 7.848, 24.096], [7.628, 9.603, 24.467], [5.87, 9.644, 20.911], [2.422, 4.351, 22.508], [9.084, 9.679, 21.034], [8.923, 7.849, 24.096], [10.072, 2.598, 24.517], [10.392, 0.849, 22.702], [7.258, 0.598, 19.185], [3.83, 6.981, 15.605], [4.819, 2.597, 24.521], [3.598, 10.208, 19.658], [8.954, 3.071, 20.021], [1.968, 0.906, 20.275], [7.629, 6.1, 24.469], [1.266, 2.138, 15.768], [9.864, 3.174, 16.974], [2.421, 7.849, 22.512], [1.008, 9.6, 22.992], [8.924, 0.849, 24.097], [3.266, 3.155, 17.187], [4.396, 10.452, 13.155], [8.752, 8.584, 16.876], [0.05, 7.903, 17.223], [6.72, 5.4, 16.797], [8.869, 4.72, 13.485], [7.829, 4.525, 15.537], [2.946, 1.067, 14.139], [9.988, 6.076, 17.473], [6.418, 2.594, 20.865], [7.501, 9.883, 17.501], [6.477, 6.93, 15.563], [2.663, 5.949, 13.195], [5.438, 9.251, 18.077], [0.419, 4.603, 14.746], [7.606, 8.273, 19.155], [3.735, 4.64, 18.921], [6.568, 0.104, 16.123], [3.975, 10.451, 17.692], [0.722, 7.495, 15.495], [7.543, 2.14, 15.536], [5.284, 4.328, 16.732], [10.47, 0.906, 19.421], [2.066, 7.562, 18.031]]}, "structure_after_r2SCAN": {"cell_angstrom": [10.5, 10.5, 30.0], "elements": "Si O O O O O O O O O Si O Si O O Si Si Si O O O O Si O O O O O Si O O Si O O O Si Si O O O O O O O O Si O Si O O Si Si Si O Si Si Si Si O O Si O O Si O O O Si O O Si O O O Hf Hf Hf O O Hf Hf O O O O Hf O O O Hf O O Hf O O O Hf O O Hf Hf Hf O Hf O O O O Hf O Hf O O O Hf Hf O O O O Hf O Hf O Hf O O O O Hf O O O O O O O Hf O O O O Hf Hf Gd O O Nb Nb Gd O Gd O O Nb O O O O O O O Nb O Gd O O O", "tags": "101111111000101100001001001001001111110001001000101111111000110011000111211211111111222211121212121221211221222221112122212122121222112111211222111111111111111111111111", "positions_angstrom": [[5.063, 4.116, 14.028], [1.604, 3.578, 8.889], [8.815, 1.873, 9.675], [2.61, 9.694, 10.405], [5.264, 5.742, 14.002], [8.241, 9.831, 10.199], [9.34, 0.598, 12.299], [8.056, 3.646, 11.65], [6.962, 10.054, 12.551], [5.848, 6.997, 9.252], [1.526, 3.075, 7.356], [8.261, 9.441, 5.625], [9.046, 3.165, 10.552], [1.726, 1.472, 7.291], [9.908, 6.068, 12.012], [9.602, 7.315, 11.059], [8.939, 3.014, 6.271], [4.393, 4.19, 7.298], [9.164, 0.213, 7.748], [5.529, 4.785, 6.24], [9.031, 8.436, 12.122], [5.599, 0.946, 6.454], [9.341, 0.075, 6.13], [0.393, 0.209, 10.299], [7.541, 5.536, 7.809], [2.897, 3.779, 6.693], [9.434, 3.087, 14.49], [0.413, 10.182, 5.869], [8.28, 0.438, 9.069], [0.358, 8.046, 10.222], [4.138, 5.215, 8.531], [7.196, 8.347, 6.257], [1.948, 4.561, 11.223], [5.154, 8.284, 13.291], [0.146, 2.648, 11.199], [0.301, 1.01, 11.718], [3.226, 5.146, 12.047], [4.144, 3.346, 15.14], [1.435, 9.415, 8.109], [3.192, 10.084, 6.22], [8.231, 4.339, 5.568], [1.458, 1.028, 12.764], [5.116, 2.912, 7.994], [6.744, 0.899, 8.783], [8.428, 6.902, 9.977], [7.1, 5.345, 6.25], [7.702, 2.66, 7.295], [7.386, 6.855, 8.753], [5.114, 9.278, 10.882], [7.171, 6.848, 5.57], [0.881, 3.905, 10.264], [4.399, 6.419, 9.527], [1.163, 9.385, 9.734], [6.532, 3.465, 14.028], [4.0, 9.224, 9.733], [5.211, 7.3, 14.55], [8.368, 9.872, 11.831], [1.708, 10.411, 6.852], [7.702, 8.119, 7.787], [9.097, 1.572, 5.479], [0.106, 3.718, 15.439], [4.218, 5.898, 11.032], [4.488, 10.1, 8.449], [6.295, 1.896, 7.592], [4.043, 3.874, 12.708], [3.551, 10.947, 15.923], [5.653, 8.899, 6.275], [4.717, 10.113, 6.84], [10.487, 3.394, 6.782], [9.889, 4.373, 9.808], [5.382, 9.663, 12.451], [3.523, 7.731, 9.229], [5.022, 6.728, 24.464], [6.586, 6.796, 20.806], [2.608, 4.743, 20.35], [6.461, 10.231, 22.937], [1.976, 6.505, 14.951], [2.465, 1.77, 18.086], [5.159, 2.175, 18.029], [8.962, 1.611, 20.476], [2.064, 8.417, 20.073], [8.993, 1.253, 17.08], [1.623, 6.604, 20.787], [3.966, 7.925, 19.703], [2.58, 6.73, 24.413], [1.211, 3.23, 22.932], [10.273, 10.23, 24.464], [5.346, 1.481, 22.646], [10.646, 8.565, 19.287], [0.483, 1.634, 17.394], [3.811, 2.919, 20.311], [10.595, 8.48, 22.649], [5.503, 1.648, 20.126], [5.347, 8.479, 22.65], [1.357, 3.238, 20.946], [10.596, 4.981, 22.648], [3.863, 6.919, 17.705], [2.58, 3.231, 24.405], [2.586, 5.646, 16.589], [9.127, 4.979, 24.041], [6.464, 3.23, 22.942], [7.63, 5.031, 20.361], [10.273, 6.73, 24.464], [5.85, 8.492, 19.834], [1.598, 10.207, 20.874], [5.346, 4.979, 22.65], [2.622, 1.478, 22.45], [9.258, 6.291, 20.211], [1.212, 6.731, 22.938], [2.581, 10.234, 24.41], [3.874, 4.978, 24.038], [7.832, 3.233, 24.42], [7.874, 4.976, 22.457], [1.411, 4.451, 18.746], [10.037, 5.032, 18.62], [9.093, 8.398, 20.515], [7.874, 1.486, 22.457], [0.793, 10.295, 17.014], [7.873, 8.48, 22.456], [5.022, 10.229, 24.461], [3.874, 1.478, 24.036], [7.768, 5.158, 18.338], [6.461, 6.729, 22.94], [5.841, 7.307, 18.08], [3.876, 8.478, 24.039], [7.831, 10.234, 24.41], [6.067, 10.28, 20.885], [2.624, 4.982, 22.451], [9.318, 10.28, 21.013], [9.126, 8.48, 24.04], [10.275, 3.229, 24.461], [10.595, 1.48, 22.646], [7.475, 1.223, 19.2], [3.908, 7.474, 15.534], [5.022, 3.228, 24.464], [3.84, 10.881, 19.615], [9.133, 3.668, 20.03], [2.179, 1.53, 20.206], [7.832, 6.731, 24.412], [1.358, 2.686, 15.712], [9.937, 3.68, 16.971], [2.624, 8.48, 22.455], [1.211, 10.23, 22.936], [9.127, 1.48, 24.04], [3.415, 3.757, 17.256], [4.495, 10.861, 12.983], [8.88, 9.073, 16.833], [0.237, 8.435, 17.143], [6.886, 6.078, 16.8], [8.59, 4.894, 13.356], [7.948, 5.077, 15.592], [3.121, 1.54, 14.032], [10.138, 6.606, 17.459], [6.565, 3.246, 20.83], [7.67, 10.384, 17.539], [6.561, 7.484, 15.434], [2.66, 6.148, 13.155], [5.631, 9.833, 18.139], [0.477, 5.129, 14.778], [7.774, 8.874, 19.178], [3.868, 5.325, 18.916], [6.645, 0.685, 16.212], [4.232, 11.08, 17.606], [0.879, 8.046, 15.398], [7.664, 2.74, 15.836], [5.348, 5.105, 16.741], [10.686, 1.522, 19.371], [2.227, 8.126, 17.976]]}, "run_times": ["melt and quench of 2 cells with the learned potential PET-MAD, 64 runs (168 atoms): 2,176 to 6,065 s each on 4 vCPUs (AMD EPYC, Intel Xeon).", "r²SCAN relaxation in VASP, 128 runs (168 atoms): 936 to 8,833 s each on 16 vCPUs (AMD EPYC, Intel Xeon).", "HSE06 single point in VASP, 4 runs (168 atoms): 1,689 to 2,091 s each on 16 vCPUs (AMD EPYC)."]}